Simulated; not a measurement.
{"formula": "AlTa3N4", "space_group": "Pm-3m", "property": "core-level shift in X-ray photoemission", "of": {"line": "N 1s", "reference": "TiN, in space group 225"}, "method": {"name": "r²SCAN without spin–orbit coupling, with a core electron lifted to the Fermi level on one atom in a supercell of 64 atoms, and the valence electrons relaxed (ΔSCF). Our own script subtracts the reference crystal's result", "program": "VASP 6.6.1", "known_error": "In our tests on 43 lines of metals it missed the measured shifts by 0.3 eV on average, and Pd's and Pt's in intermetallics were about 0.6 too high."}, "notes": ["The sites of N are numbered as the structure lists them, and a value without a site is the mean over its atoms.", "A positive shift is a higher binding energy than the reference's. The initial-state part is from the level's depth in the ground state, and the screening part is positive where the hole is screened less well than in the reference. Satellites, vibrations and surfaces are left out.", "The level's depth is from the crystal's own cell, and the screening part from two runs of the supercell with the same settings, with the hole and without. There the hole's atom is a species of its own, and the others may have softer PAW files.", "The reference was calculated at its measured structure."], "values": {"binding_energy_from_the_fermi_level_eV": 398.47, "binding_energy_shift_eV": 1.3, "initial_state_part_eV": 1.27, "screening_part_eV": 0.04, "binding_energy_from_the_fermi_level_by_site_eV": {"N1": 398.64, "N2": 398.42}, "binding_energy_shift_by_site_eV": {"N1": 1.47, "N2": 1.25}, "initial_state_part_by_site_eV": {"N1": 1.33, "N2": 1.25}, "screening_part_by_site_eV": {"N1": 0.15, "N2": 0.0}, "counted_from": "the Fermi level", "reference_counted_from": "the Fermi level"}, "structure": {"cell": {"a": 4.356}, "sites": [["Al", "1a", 0, 0, 0], ["Ta", "3c", 0, 0.5, 0.5], ["N", "1b", 0.5, 0.5, 0.5], ["N", "3d", 0.5, 0, 0]], "relaxed_in": "r²SCAN", "starting_structure": "an ordered model of a disordered alloy, made by putting other elements into a structure from the Materials Project or the Crystallography Open Database and relaxing it with the learned potential PET-OMat"}, "ground_state": {"method": "r²SCAN", "program": "our DFT code", "energy_above_hull_meV_per_atom": 570, "magnetic_order": "none"}, "run_times": {"this_property": ["VASP, r²SCAN ground state with its core levels, 2 runs: 46 s (2 atoms, 22×22×22 k-mesh) and 50 s (8 atoms, 1,024 k-points) on 16 vCPUs (AMD EPYC).", "VASP, r²SCAN ΔSCF core-level binding energy from a ground state and a core-hole run, 3 runs: from 5.5 min to 11 min (both of those: 64 atoms, 32 k-points) on 16 vCPUs (AMD EPYC), summing to 23 min.", "Together these used 6.5 vCPU-hours.", "Its runs, timed or not, include those on its reference."]}}